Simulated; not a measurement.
{"formula": "Ce2Ru2Al", "space_group": "Cmce", "property": "plasma frequency and Fermi velocity", "method": {"name": "r²SCAN", "program": "The DFT code and BoltzTraP2 26.3.1", "known_error": "In our tests on 28 metals, its plasma frequencies missed the measured ones by 13% in the median and were mostly too high, most of all in the magnets Fe and FeSn, at 1.7 and 2.6 times the measured."}, "notes": ["BoltzTraP2 interpolated the bands from 479 irreducible k-points. The sums over the Fermi surface are at 300 K, without spin–orbit coupling. The plasma frequency is Drude's, unscreened. All electrons are taken to have one mean free path λ, which isn't calculated. Correlations that make electrons heavier are left out.", "These are the figures of the magnetic order that is given, and can change much with that order.", "Where Ce's 4f states lie at the Fermi level, their correlation can make the real velocity and plasma frequency far lower.", "The remaining notes are on the crystal's structure and ground state.", "r²SCAN leaves the 4f electron of trivalent Ce at the Fermi level, which can make an insulator a metal. A partly filled 4f shell has several states in r²SCAN, and a calculation can end in one that is up to 0.1 eV per atom above the lowest."], "caution": "The crystal's structure or ground state is in some doubt; see the notes after the results.", "values": {"plasma_frequency_eV": 2.17, "rms_fermi_velocity_1e5_m_per_s": 1.78, "resistivity_times_mean_free_path_1e-16_ohm_m2": 20.1, "lowest_plasma_frequency_eV": 2.09, "highest_plasma_frequency_eV": 2.32, "resistivity_times_mean_free_path_along_best_axis_1e-16_ohm_m2": 19.4, "resistivity_times_mean_free_path_along_worst_axis_1e-16_ohm_m2": 20.6, "spin_polarisation_of_current_percent": -13}, "structure": {"cell": {"a": 5.882, "b": 10.481, "c": 6.644}, "sites": [["Ce", "8f", 0, 0.1583, 0.4292], ["Ru", "8e", 0.25, 0.378, 0.25], ["Al", "4a", 0, 0, 0]], "relaxed_in": "r²SCAN", "starting_structure": "a calculated one from the Materials Project"}, "ground_state": {"method": "r²SCAN", "program": "dft", "energy_above_hull_meV_per_atom": 67, "magnetic_order": "ferromagnetic", "kind_of_order_is_decided_in_this_method": false}, "notes_on_the_results": {"notes": ["The plasma frequency is 2.32 eV along b, 2.11 along a and 2.09 along c, with a root mean square of 2.17.", "The resistivity times λ is 19.4 × 10⁻¹⁶ Ω m² along b, 20.5 along a and 20.6 along c, with a harmonic mean of 20.1.", "The mean plasma frequency is 1.44 eV for the majority spin and 1.63 eV for the minority spin, which add in squares. In these sums the two spins have 0.56 and 0.60 states per eV and atom, with root-mean-square velocities of 1.70 and 1.86 × 10⁵ m/s. With one relaxation time, the current's spin polarisation is 13%, in favour of the minority spin.", "The remaining notes are on the crystal's structure and ground state.", "The magnetic order is undecided, since the lowest states are too close to rank with confidence. DFT often gives a metal weak moments that the real one lacks, so this one's may not be real."]}, "run_times": {"this_property": ["r²SCAN single point with band energies, 5 runs (10 atoms, 480 k-points, spin-polarised): from 1.7 min (bands at 76 k-points) to 2.1 min (bands at 320 k-points) on 16 vCPUs (AMD EPYC), summing to 9.8 min.", "BoltzTraP2, band interpolation and Boltzmann transport, 3 runs (10 atoms, 23 bands): from 5 s (76 irreducible k-points) to 7 s (479 irreducible k-points) on 4 vCPUs (Intel Xeon), summing to 17 s.", "Together these used 2.6 vCPU-hours."]}}